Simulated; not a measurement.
{"formula": "RbNa2Fe3(P2O7)2Cl", "space_group": "C2/c", "property": "effective masses", "method": {"name": "r²SCAN+U without spin–orbit coupling or phonons, as the bare bands' conductivity masses, averaged over each edge's carriers at 300 K", "program": "The DFT code and BoltzTraP2 26.3.1"}, "notes": ["A carrier's mass is the harmonic mean over directions.", "The distance to the next band is the least at one k-point, among the states within 0.1 eV of the edge.", "The masses are averaged over magnetic domains.", "The moments are held in their order, which a real crystal may have lost at 300 K. Another order, even of nearly the same energy, can halve or double a heavy mass.", "Values are capped at 50 mₑ. A heavier mass is only rough, and the interpolation's noise can make it far too light.", "These masses can depend strongly on the U, and with the same U two codes differed by a quarter in one of our tests. Real carriers in such a crystal may hop as small polarons, which are left out.", "The remaining notes are on the crystal's structure and ground state.", "In our tests on oxides, the gap in r²SCAN with a U missed measured ones by 0.5 eV on average, and was about as often too wide as too narrow.", "r²SCAN+U can choose the wrong magnetic order, or give one to a crystal that really has none."], "caution": "Some of these results are doubtful; see the notes after them.", "values": {"electron_mass_mₑ": "over 50", "electron_masses_by_direction_mₑ": {"at 5° from a": "over 50", "at 5° from the normal to the ab plane": "over 50", "along b": "over 50"}, "electron_density_of_states_mass_mₑ": 13, "effective_density_of_conduction_states_at_300_K_per_cm3": 1.2e+21, "distance_to_the_next_conduction_band_of_its_spin_eV": 0.0, "hole_mass_mₑ": "over 50", "hole_masses_by_direction_mₑ": {"at 12° from the normal to the bc plane": "over 50", "along b": "over 50", "at 12° from c": "over 50"}, "hole_density_of_states_mass_mₑ": 23, "effective_density_of_valence_states_at_300_K_per_cm3": 2.8e+21, "distance_to_the_next_valence_band_of_its_spin_eV": 0.0}, "structure": {"cell": {"a": 20.886, "b": 5.194, "c": 13.706, "beta": 119.04}, "sites": [["Rb", "4a", 0, 0, 0], ["Na", "8f", 0.2205, 0.0362, 0.1521], ["Fe", "4e", 0, 0.5579, 0.25], ["Fe", "8f", 0.1533, 0.0087, 0.8417], ["P", "8f", 0.118, 0.4859, 0.6721], ["P", "8f", 0.1585, 0.4766, 0.4925], ["O", "8f", 0.0392, 0.5008, 0.6477], ["O", "8f", 0.1072, 0.4666, 0.0487], ["O", "8f", 0.1194, 0.3728, 0.8837], ["O", "8f", 0.1511, 0.2179, 0.7081], ["O", "8f", 0.1571, 0.1861, 0.4746], ["O", "8f", 0.1684, 0.3034, 0.247], ["O", "8f", 0.2329, 0.4194, 0.0747], ["Cl", "4e", 0, 0.0363, 0.25]], "relaxed_in": "r²SCAN+U (U = 2.5 eV on Fe)", "starting_structure": "a measured one from the Crystallography Open Database"}, "ground_state": {"method": "r²SCAN+U", "program": "dft", "energy_above_hull_meV_per_atom": 0, "magnetic_order": "antiferromagnetic"}, "notes_on_the_results": {"notes": ["Electrons: 120 mₑ at 5° from a, 230 at 5° from the normal to the ab plane and 330 along b, with a harmonic mean of 190. Their density-of-states mass, with all bands and valleys, is 13.4 mₑ. At the edge's own wavevector, the next band of its spin lies 0.02 eV higher. Among the states within 0.1 eV of the edge, that vertical distance falls to zero.", "Holes: 350 mₑ at 12° from the normal to the bc plane, 360 along b and 4900 at 12° from c, with a harmonic mean of 510. Their density-of-states mass, with all bands and valleys, is 23.0 mₑ. At the edge's own wavevector, the next band of its spin lies 0.01 eV lower. Among the states within 0.1 eV of the edge, that vertical distance falls to zero.", "The magnetic cell is twice as large as the crystal's primitive cell. That folds the bands, so the next band can be the same one, brought from another wavevector.", "The interpolation failed our checks on a uniform k-mesh of 48 points, so these masses are from one of 120, with any finer points near the band edges.", "A check of the slopes at some points suggests that the interpolation makes the holes about 13% too heavy."], "on_the_method": {"known_error": "We have no test on magnets or on bands as narrow as its electrons' and holes', whose masses depend strongly on the functional and the U, and whose real carriers often hop as small polarons."}}, "run_times": {"this_property": ["r²SCAN+U single point with band energies, 15 runs (100 atoms, 40 k-points, spin-polarised): from 3.4 min (bands at 1 k-point) to 26 min (bands at 160 k-points) on 16 vCPUs (AMD EPYC), summing to 3.7 h.", "BoltzTraP2, band interpolation and Boltzmann transport, 2 runs (100 atoms, 40 bands): 6 s (33 irreducible k-points) and 12 s (101 irreducible k-points) on 4 vCPUs (AMD EPYC).", "Together these used 59 vCPU-hours."]}}